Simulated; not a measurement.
{"formula": "Sr3P4", "space_group": "Fdd2", "property": "point defect", "of": {"defect": "As on P's site", "site": ["P", "16b", 0.0915, 0.1726, 0.9948]}, "method": {"name": "r²SCAN+rVV10 supercell at one k-point, searched from several starting structures in PBEsol, corrected for its size, and set against HSE06's band edges", "program": "VASP 6.6.1, with our DFT code for the band edges and the permittivity, and pydefect 0.10.1 for the correction", "known_error": "This sort of defect wasn't checked systematically, but donors' levels deeper than 0.1 eV were 0.4 eV from measured ones on average, and anion vacancies' 0.6 eV; formation energies were 0.5 eV off for Schottky and Frenkel pairs, nearly all in halides, and a like calculation of neutral oxygen vacancies was 0.8 eV off."}, "notes": ["Charges from +2 to −2 were calculated, in a supercell of 56 atoms whose images lie 11.7 Å apart. There, at one mean-value k-point, away from Γ, VASP relaxed 14 defect structures with PBEsol, and then, with r²SCAN+rVV10, the best at each charge that the defect held. A relaxation stops, often at its first step in the second functional, once it is predicted to gain under 4 meV more in the first or 8 meV in the second, and that gain is counted. One that runs out of steps may have up to 50 meV left. The size correction (after Kumagai and Oba) uses a static permittivity of 12.3 to 16.3 by axis. Of two sites it is on the one that is lowest at a charge of 0, by 0.14 eV in PBEsol. Its other charges were started only there, and on another site its levels may differ.", "An electron that might trap itself beside it wasn't sought. Only the nearest neighbours are listed, so longer bonds may be left out."], "caution": "Some of these results are doubtful; see the notes after them.", "structure": {"cell": {"a": 14.26, "b": 17.33, "c": 5.833}, "sites": [["Sr", "8a", 0, 0, 0], ["Sr", "16b", 0.0022, 0.1684, 0.5048], ["P", "16b", 0.0808, 0.4988, 1.002], ["P", "16b", 0.0915, 0.1726, 0.9948]], "relaxed_in": "r²SCAN+rVV10", "starting_structure": "a measured one from the Crystallography Open Database"}, "values": {"stable_charges": null, "transition_levels": null, "formation_energy_with_fermi_level_at_valence_band_top_eV": null, "formation_energy_with_fermi_level_in_mid_gap_eV": null}, "ground_state": {"method": "r²SCAN+rVV10", "program": "our DFT code", "energy_above_hull_meV_per_atom": 0, "magnetic_order": "none"}, "notes_on_the_results": {"notes": ["The band edges are HSE06's, by our DFT code, 1.5 eV apart. Aligned by the mean electrostatic potential, HSE06's valence-band top lies 0.24 eV below r²SCAN+rVV10's, and its conduction-band bottom 0.18 eV above r²SCAN+rVV10's, whose gap is 1.07 eV with the supercell's settings. Unless it is said below, a deep level stays put while those edges move, so its depth changes by that edge's shift.", "The defect's levels aren't settled, since the search for a trapped hole found only one that has at most a quarter of its orbital on any one atom, and whose depth this method can't give.", "What follows is what came out all the same, and none of it is settled. The states that are counted give no level in the gap.", "At a charge of 0, it has 1 P at 2.37 Å, where P had 1 P at 2.23 Å.", "Formation energy, not settled: 0.00 eV with the Fermi level in mid-gap (0.00 eV at the valence-band top and 0.00 eV at the conduction-band bottom), under the conditions of growth that favour the defect most, with chemical potentials, counted from the elements at 0 K, of −0.36 eV for As and −0.36 eV for P, in equilibrium with solid Sr₃As₄ from the Materials Project.", "These further numbers aren't settled. At a charge of +1 the search for a trapped hole found one that is bound by 0.07 eV, but only 15% of it lies on its leading atom. The distortion that traps the hole costs 0.23 eV, so that its light would peak at 1.20 eV.", "The remaining notes are on the crystal's structure and ground state.", "At its size, the gap in r²SCAN+rVV10 is typically 20 to 40% too narrow, by our tests, and can be under half the real one."]}, "run_times": {"this_property": ["Our DFT code, r²SCAN single point, 2 runs (14 atoms): 14 s (24 k-points) and 38 s (160 k-points) on 4 vCPUs (AMD EPYC).", "Our DFT code, r²SCAN single point with band energies (14 atoms, 24 k-points, bands at 45 k-points): 9 s on 16 vCPUs (AMD EPYC).", "Our DFT code, r²SCAN single point with band energies, 3 runs (14 atoms): from 17 s (24 k-points, bands at 15 k-points) to 23 s (24 k-points, bands at 26 k-points) on 4 vCPUs (AMD EPYC), summing to 60 s.", "Our DFT code, HSE06 single point with band energies (14 atoms, 75 k-points, bands at 4 k-points): 4.7 min on 16 vCPUs (AMD EPYC).", "Our DFT code, r²SCAN DFPT Γ-point phonons, permittivity and Born charges with their ground state (14 atoms, 81 k-points, further k-points of its own for the field's response): 76 s on 16 vCPUs (AMD EPYC).", "pydefect, finite-size charge corrections, 22 runs: 2 to 3 s each on 4 vCPUs (AMD EPYC), summing to 53 s.", "Its runs, timed or not, include those on the perfect crystal, and any on an element, but not those behind its hull of competing phases."]}}